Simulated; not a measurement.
{"formula": "CsKCoCl4", "space_group": "P2_1/m", "property": "relaxed structure and formation energy", "method": {"name": "r²SCAN+U+rVV10 (U = 2.3 eV on Co)", "program": "dft", "known_error": "On oxides and halides with a U in our tests, it missed measured formation enthalpies by 0.03 eV per atom and volumes by 2% on average. Its competing phases and elements may have used any of our builds. Put on one zero, their energies agreed within 0.13 meV per atom in nine of ten, but about one magnetic run in fifty ended in another state."}, "notes": ["A learned potential took the relaxation's first steps, and DFT finished it. No distortion of lower symmetry was looked for, except any that an order of spins or orbitals brings, so the crystal may be unstable against one.", "The hull is built from a list of measured and predicted phases of these elements, in the same method. Most of those were relaxed by a learned potential and then loosely by DFT, which in a few left the potential's cell as it was.", "The energies of the metals with a U, and of O₂, F₂ and Cl₂, each have a shift that is fitted to measured formation enthalpies.", "A label such as Cl1 counts that element's sites, in the structure's order.", "The formation energy is relative to bcc Cs, bcc K, Co's fitted energy and Cl₂'s fitted energy.", "Our list of phases has no other structure of this formula, so none was compared.", "Its gap is called direct or indirect in the zone of the magnetic cell, which is twice as large as the crystal's primitive cell and folds its bands.", "In our tests on five chlorides and bromides, the gap in r²SCAN with a U was up to 1.5 eV too narrow.", "r²SCAN+U+rVV10 can choose the wrong magnetic order, or give one to a crystal that really has none."], "caution": "Some of these results are doubtful; see the notes after them.", "structure": {"cell": {"a": 6.354, "b": 7.101, "c": 9.912, "beta": 113.02}, "sites": [["Cs", "2e", 0.1555, 0.25, 0.4038], ["K", "2e", 0.3064, 0.25, 0.9732], ["Co", "2e", 0.6706, 0.25, 0.7873], ["Cl", "2e", 0.8616, 0.25, 0.0359], ["Cl", "2e", 0.8973, 0.25, 0.6607], ["Cl", "4f", 0.5541, 0.4911, 0.2649]], "relaxed_in": "r²SCAN+U+rVV10 (U = 2.3 eV on Co)", "before_relaxation": {"source": "a calculated one from the Alexandria database", "space_group": "P2_1/m", "cell": {"a": 7.147, "b": 7.314, "c": 9.489, "beta": 108.81}, "sites": [["Cs", "2e", 0.21, 0.25, 0.4241], ["K", "2e", 0.2816, 0.25, 0.9547], ["Co", "2e", 0.712, 0.25, 0.8081], ["Cl", "2e", 0.8917, 0.25, 0.0514], ["Cl", "2e", 0.904, 0.25, 0.659], ["Cl", "4f", 0.4945, 0.5064, 0.2408]]}}, "values": {"formation_energy_eV_per_atom": -1.783, "energy_above_hull_meV_per_atom": 9, "band_gap_eV": 3.63, "gap_is_direct": false, "least_direct_gap_eV": 3.64, "density_g_per_cm3": 3.01, "volume_Å3_per_atom": 29.4, "magnetic_order": "antiferromagnetic", "kind_of_order_is_decided_in_this_method": true, "net_moment_μB_per_formula_unit": 0.0, "dimensions_of_bonding": 3, "is_polar": false, "nearest_neighbours_Å": {"Co–Cl": 2.25, "K–Cl": 3.12, "Cs–Cl": 3.39}, "neighbours": {"Cs": "10 Cl at 3.39 to 3.91 Å and 1 Co at 3.93 Å [1 more Cl at 4.39 Å]", "K": "9 Cl at 3.12 to 3.70 Å and 1 Co at 3.48 Å", "Co": "4 Cl (1 at 2.25, 2 at 2.26 and 1 at 2.28 Å) [CoCl₄ tetrahedron, angles 106 to 115°]", "Cl1": "1 Co at 2.28 Å, 4 K (1 at 3.12, 1 at 3.33 and 2 at 3.70 Å) and 1 Cs at 3.39 Å", "Cl2": "1 Co at 2.25 Å, 1 K at 3.17 Å and 3 Cs (1 at 3.53 and 2 at 3.60 Å)", "Cl3": "1 Co at 2.26 Å, 2 K at 3.19 and 3.37 Å and 3 Cs (1 at 3.58, 1 at 3.74 and 1 at 3.91 Å)"}, "lowest_mixture_of_other_formulas": [{"formula": "CsCoCl3", "space_group": "P6_3/mmc", "share_of_atoms": 0.714, "formation_energy_eV_per_atom": -1.615, "structure_is_from": "the Materials Project"}, {"formula": "KCl", "space_group": "Fm-3m", "share_of_atoms": 0.286, "formation_energy_eV_per_atom": -2.232, "structure_is_from": "the Materials Project"}], "energy_above_that_mixture_meV_per_atom": 9}, "notes_on_the_results": {"notes": ["Occupations of the d shells' natural orbitals, out of 1 for each spin, with U = 2.3 eV on Co: Co, majority 1.00 × 4, 0.99 and minority 0.99 × 2, 0.12 × 2, 0.11.", "The electrons with a U may settle in several states, and this is the lowest that a search found in this cell."]}, "run_times": {"relaxation_and_ground_state": ["The learned potential PET-OMat, first guess at the structure, which DFT may not use (14 atoms): 9 s on 4 vCPUs (AMD EPYC).", "r²SCAN+U+rVV10 single point, 9 runs (14 atoms): from 12 s (18 k-points, light settings) to 41 s (24 k-points, spin-polarised) on 4 vCPUs (Intel Xeon), summing to 4.0 min.", "r²SCAN+U+rVV10 single point, 21 runs (spin-polarised): from 7 s (14 atoms, 48 k-points, light settings) to 56 s (28 atoms, 48 k-points) on 16 vCPUs, summing to 6.4 min.", "r²SCAN+U+rVV10 search for the lowest filling of the orbitals (14 atoms, 6 k-points, spin-polarised, light settings): 3.4 min on 4 vCPUs (Intel Xeon).", "r²SCAN+U+rVV10 search for the lowest filling of the orbitals (28 atoms, 5 k-points, spin-polarised, light settings): 32 s on 16 vCPUs (Intel Xeon).", "r²SCAN+U+rVV10 relaxation, 2 runs (14 atoms, 24 k-points, spin-polarised): 17 s (2 steps) and 33 s (8 steps) on 16 vCPUs (Intel Xeon).", "r²SCAN+U+rVV10 single point with band energies, 2 runs (28 atoms, 48 k-points, spin-polarised): 88 s (bands at 61 k-points) and 3.2 min (bands at 95 k-points) on 16 vCPUs (Intel Xeon).", "Together these used 3.8 vCPU-hours."]}}